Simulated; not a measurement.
{"series": "Wet etching by HF, with 3 further water molecules: Si–H, with H or SiH₃ on the centre", "what_changes": "the number of SiH₃ groups on the centre", "about": "These values are gathered from the members' own records, and the series may have further members that aren't given here. A pair of members is compared in the methods that have both. The methods disagree on it if two put it in opposite orders, each by more than any stated margin, and it's otherwise too close to tell if one is within that margin. Signs are counted likewise. A percentage is null where the mean size is within the margin. Agreement between methods doesn't show that they're right.", "quantities": [{"quantity": "the free-energy barrier at 25 °C, in kJ/mol, as the largest rise from the separate reactants, their complex or an intermediate", "methods_and_checks": ["Each cluster is a free molecule, whose name gives the bond that breaks after a dash, or as atoms 1 and 2 of its SMILES, and one step's rate isn't a film's etch rate. The functionals' values are def2-TZVPD single points by PySCF 2.15.1, in SMD water unless another continuum is named, on B3LYP-D4's structures, which a learned potential proposed, and with B3LYP-D4's vibrations. Any CCSD(T) is Psi4 1.11's DLPNO, with MP2's correction to the basis limit and ωB97M-V's solvation. The separate reactants are the cluster alone, and the etchant with its waters, each at 1 mol/L but for water, which is pure. Every method's barrier is along the path whose top is the lowest found by ωB97M-V, though it may start from a minimum beside that path, and every method's highest free energy is on that same path, which needn't be the lowest by the other methods. These calculations missed their check against measurements. ωB97M-V's barriers are 13 kJ/mol (17%) off on average for molecules in water, and order 49 of 53 clearly different pairs rightly, but its differences are about as far off as the measured ones are large. Against films' etch rates it's 27 kJ/mol (30%) off for Si, Ge and their compounds, and 44 (54%) too low for metals' oxides. It orders only 24 of 35 clear pairs of films rightly, and wrongly makes nitride faster than silica in dilute HF, and Ge slower than Si in H₂O₂."], "members": [{"member": "SiH₃–H", "note": "Associative.", "ωB97M-V": 83.5, "PBE0-D3(BJ)": 81.3, "r²SCAN-D4": 76.7, "LC-ωPBE-D3(BJ)": 83.2, "CCSD(T)": 97.0, "ωB97M-V in C-PCM": 94.6}, {"member": "SiH₂(SiH₃)–H", "note": "Direct.", "ωB97M-V": 89.5, "PBE0-D3(BJ)": 85.9, "r²SCAN-D4": 76.4, "LC-ωPBE-D3(BJ)": 90.6, "CCSD(T)": 102.4, "ωB97M-V in C-PCM": 96.3}, {"member": "SiH(SiH₃)₂–H", "note": "Associative.", "ωB97M-V": 85.8, "PBE0-D3(BJ)": 84.2, "r²SCAN-D4": 81.2, "LC-ωPBE-D3(BJ)": 89.3, "CCSD(T)": 101.8, "ωB97M-V in C-PCM": 99.0}, {"member": "Si(SiH₃)₃–H", "note": "Direct.", "ωB97M-V": 106.3, "PBE0-D3(BJ)": 106.4, "r²SCAN-D4": 97.0, "LC-ωPBE-D3(BJ)": 109.7, "CCSD(T)": 124.8, "ωB97M-V in C-PCM": 117.1}], "agreement": {"margin": 4.0, "all methods": {"on_each_member's_sign": {"agree": 4, "disagree": 0}, "on_each_pair's_order": {"agree": 3, "disagree": 0, "too_close_to_tell": 3}}, "PBE0-D3(BJ) against ωB97M-V": {"on_each_member's_sign": {"agree": 4, "disagree": 0}, "on_each_pair's_order": {"agree": 4, "disagree": 0, "too_close_to_tell": 2}, "mean_difference": -1.82, "mean_absolute_difference_as_percent_of_the_mean_size": 2.1, "mean_absolute_difference_in_changes_between_members_as_percent_of_their_mean_size": 16.2}, "r²SCAN-D4 against ωB97M-V": {"on_each_member's_sign": {"agree": 4, "disagree": 0}, "on_each_pair's_order": {"agree": 3, "disagree": 0, "too_close_to_tell": 3}, "mean_difference": -8.45, "mean_absolute_difference_as_percent_of_the_mean_size": 9.3, "mean_absolute_difference_in_changes_between_members_as_percent_of_their_mean_size": 38.8}, "LC-ωPBE-D3(BJ) against ωB97M-V": {"on_each_member's_sign": {"agree": 4, "disagree": 0}, "on_each_pair's_order": {"agree": 4, "disagree": 0, "too_close_to_tell": 2}, "mean_difference": 1.93, "mean_absolute_difference_as_percent_of_the_mean_size": 2.3, "mean_absolute_difference_in_changes_between_members_as_percent_of_their_mean_size": 19.0}, "CCSD(T) against ωB97M-V": {"on_each_member's_sign": {"agree": 4, "disagree": 0}, "on_each_pair's_order": {"agree": 4, "disagree": 0, "too_close_to_tell": 2}, "mean_difference": 15.2, "mean_absolute_difference_as_percent_of_the_mean_size": 16.7, "mean_absolute_difference_in_changes_between_members_as_percent_of_their_mean_size": 26.8}, "ωB97M-V in C-PCM against ωB97M-V": {"on_each_member's_sign": {"agree": 4, "disagree": 0}, "on_each_pair's_order": {"agree": 3, "disagree": 0, "too_close_to_tell": 3}, "mean_difference": 10.5, "mean_absolute_difference_as_percent_of_the_mean_size": 11.5, "mean_absolute_difference_in_changes_between_members_as_percent_of_their_mean_size": 27.0}}}, {"quantity": "the path's highest free energy above the separate reactants at 25 °C, in kJ/mol", "methods_and_checks": ["Each cluster is a free molecule, whose name gives the bond that breaks after a dash, or as atoms 1 and 2 of its SMILES, and one step's rate isn't a film's etch rate. The functionals' values are def2-TZVPD single points by PySCF 2.15.1, in SMD water unless another continuum is named, on B3LYP-D4's structures, which a learned potential proposed, and with B3LYP-D4's vibrations. Any CCSD(T) is Psi4 1.11's DLPNO, with MP2's correction to the basis limit and ωB97M-V's solvation. The separate reactants are the cluster alone, and the etchant with its waters, each at 1 mol/L but for water, which is pure. Every method's barrier is along the path whose top is the lowest found by ωB97M-V, though it may start from a minimum beside that path, and every method's highest free energy is on that same path, which needn't be the lowest by the other methods. These calculations missed their check against measurements. ωB97M-V's barriers are 13 kJ/mol (17%) off on average for molecules in water, and order 49 of 53 clearly different pairs rightly, but its differences are about as far off as the measured ones are large. Against films' etch rates it's 27 kJ/mol (30%) off for Si, Ge and their compounds, and 44 (54%) too low for metals' oxides. It orders only 24 of 35 clear pairs of films rightly, and wrongly makes nitride faster than silica in dilute HF, and Ge slower than Si in H₂O₂."], "members": [{"member": "SiH₃–H", "ωB97M-V": 83.5, "PBE0-D3(BJ)": 81.3, "r²SCAN-D4": 76.7, "LC-ωPBE-D3(BJ)": 83.2, "CCSD(T)": 97.0, "ωB97M-V in C-PCM": 94.6}, {"member": "SiH₂(SiH₃)–H", "ωB97M-V": 89.5, "PBE0-D3(BJ)": 85.9, "r²SCAN-D4": 76.4, "LC-ωPBE-D3(BJ)": 90.6, "CCSD(T)": 102.4, "ωB97M-V in C-PCM": 96.3}, {"member": "SiH(SiH₃)₂–H", "ωB97M-V": 85.8, "PBE0-D3(BJ)": 84.2, "r²SCAN-D4": 81.2, "LC-ωPBE-D3(BJ)": 89.3, "CCSD(T)": 101.8, "ωB97M-V in C-PCM": 99.0}, {"member": "Si(SiH₃)₃–H", "ωB97M-V": 106.3, "PBE0-D3(BJ)": 106.4, "r²SCAN-D4": 97.0, "LC-ωPBE-D3(BJ)": 109.7, "CCSD(T)": 124.8, "ωB97M-V in C-PCM": 117.1}], "agreement": {"margin": 4.0, "all methods": {"on_each_member's_sign": {"agree": 4, "disagree": 0}, "on_each_pair's_order": {"agree": 3, "disagree": 0, "too_close_to_tell": 3}}, "PBE0-D3(BJ) against ωB97M-V": {"on_each_member's_sign": {"agree": 4, "disagree": 0}, "on_each_pair's_order": {"agree": 4, "disagree": 0, "too_close_to_tell": 2}, "mean_difference": -1.82, "mean_absolute_difference_as_percent_of_the_mean_size": 2.1, "mean_absolute_difference_in_changes_between_members_as_percent_of_their_mean_size": 16.2}, "r²SCAN-D4 against ωB97M-V": {"on_each_member's_sign": {"agree": 4, "disagree": 0}, "on_each_pair's_order": {"agree": 3, "disagree": 0, "too_close_to_tell": 3}, "mean_difference": -8.45, "mean_absolute_difference_as_percent_of_the_mean_size": 9.3, "mean_absolute_difference_in_changes_between_members_as_percent_of_their_mean_size": 38.8}, "LC-ωPBE-D3(BJ) against ωB97M-V": {"on_each_member's_sign": {"agree": 4, "disagree": 0}, "on_each_pair's_order": {"agree": 4, "disagree": 0, "too_close_to_tell": 2}, "mean_difference": 1.93, "mean_absolute_difference_as_percent_of_the_mean_size": 2.3, "mean_absolute_difference_in_changes_between_members_as_percent_of_their_mean_size": 19.0}, "CCSD(T) against ωB97M-V": {"on_each_member's_sign": {"agree": 4, "disagree": 0}, "on_each_pair's_order": {"agree": 4, "disagree": 0, "too_close_to_tell": 2}, "mean_difference": 15.2, "mean_absolute_difference_as_percent_of_the_mean_size": 16.7, "mean_absolute_difference_in_changes_between_members_as_percent_of_their_mean_size": 26.8}, "ωB97M-V in C-PCM against ωB97M-V": {"on_each_member's_sign": {"agree": 4, "disagree": 0}, "on_each_pair's_order": {"agree": 3, "disagree": 0, "too_close_to_tell": 3}, "mean_difference": 10.5, "mean_absolute_difference_as_percent_of_the_mean_size": 11.5, "mean_absolute_difference_in_changes_between_members_as_percent_of_their_mean_size": 27.0}}}, {"quantity": "the free energy of the whole reaction with the neutral reagent, between separate molecules with no explicit water at 25 °C, in kJ/mol", "methods_and_checks": ["Each cluster is a free molecule, whose name gives the bond that breaks after a dash, or as atoms 1 and 2 of its SMILES, and one step's rate isn't a film's etch rate. The functionals' values are def2-TZVPD single points by PySCF 2.15.1, in SMD water unless another continuum is named, on B3LYP-D4's structures, which a learned potential proposed, and with B3LYP-D4's vibrations. Any CCSD(T) is Psi4 1.11's DLPNO, with MP2's correction to the basis limit and ωB97M-V's solvation. The separate reactants are the cluster alone, and the etchant with its waters, each at 1 mol/L but for water, which is pure.", "Against eight measured equilibria, ωB97M-V's net reactions are 28 kJ/mol (109%) too favourable for the four in which HF replaces a borate's OH, and 6 (47%) off on average for the rest.", "Against the NBS tables (Wagman et al., J. Phys. Chem. Ref. Data 11, Suppl. 2, 1982), ωB97M-V in SMD hydrates a lone HF 14 kJ/mol (43%) too weakly, and a water 4 kJ/mol (16%) too strongly, which by itself makes the side with HF too high."], "members": [{"member": "SiH₃–H", "ωB97M-V": -87.5, "PBE0-D3(BJ)": -78.3, "r²SCAN-D4": -92.1, "LC-ωPBE-D3(BJ)": -82.3, "CCSD(T)": -87.3, "ωB97M-V in C-PCM": -92.0}, {"member": "SiH₂(SiH₃)–H", "ωB97M-V": -80.7, "PBE0-D3(BJ)": -71.2, "r²SCAN-D4": -85.2, "LC-ωPBE-D3(BJ)": -75.5, "CCSD(T)": -79.2, "ωB97M-V in C-PCM": -85.2}, {"member": "SiH(SiH₃)₂–H", "ωB97M-V": -73.3, "PBE0-D3(BJ)": -63.7, "r²SCAN-D4": -78.0, "LC-ωPBE-D3(BJ)": -67.9, "CCSD(T)": -70.8, "ωB97M-V in C-PCM": -77.9}, {"member": "Si(SiH₃)₃–H", "ωB97M-V": -65.8, "PBE0-D3(BJ)": -56.1, "r²SCAN-D4": -70.6, "LC-ωPBE-D3(BJ)": -60.0, "CCSD(T)": -62.2, "ωB97M-V in C-PCM": -70.2}], "agreement": {"margin": 4.0, "all methods": {"on_each_member's_sign": {"agree": 4, "disagree": 0}, "on_each_pair's_order": {"agree": 6, "disagree": 0}}, "PBE0-D3(BJ) against ωB97M-V": {"on_each_member's_sign": {"agree": 4, "disagree": 0}, "on_each_pair's_order": {"agree": 6, "disagree": 0}, "mean_difference": 9.5, "mean_absolute_difference_as_percent_of_the_mean_size": 12.4, "mean_absolute_difference_in_changes_between_members_as_percent_of_their_mean_size": 2.2}, "r²SCAN-D4 against ωB97M-V": {"on_each_member's_sign": {"agree": 4, "disagree": 0}, "on_each_pair's_order": {"agree": 6, "disagree": 0}, "mean_difference": -4.65, "mean_absolute_difference_as_percent_of_the_mean_size": 6.1, "mean_absolute_difference_in_changes_between_members_as_percent_of_their_mean_size": 1.4}, "LC-ωPBE-D3(BJ) against ωB97M-V": {"on_each_member's_sign": {"agree": 4, "disagree": 0}, "on_each_pair's_order": {"agree": 6, "disagree": 0}, "mean_difference": 5.4, "mean_absolute_difference_as_percent_of_the_mean_size": 7.0, "mean_absolute_difference_in_changes_between_members_as_percent_of_their_mean_size": 2.8}, "CCSD(T) against ωB97M-V": {"on_each_member's_sign": {"agree": 4, "disagree": 0}, "on_each_pair's_order": {"agree": 6, "disagree": 0}, "mean_difference": 1.95, "mean_absolute_difference_as_percent_of_the_mean_size": 2.5, "mean_absolute_difference_in_changes_between_members_as_percent_of_their_mean_size": 15.4}, "ωB97M-V in C-PCM against ωB97M-V": {"on_each_member's_sign": {"agree": 4, "disagree": 0}, "on_each_pair's_order": {"agree": 6, "disagree": 0}, "mean_difference": -4.5, "mean_absolute_difference_as_percent_of_the_mean_size": 5.9, "mean_absolute_difference_in_changes_between_members_as_percent_of_their_mean_size": 0.8}}}]}